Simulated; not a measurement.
{"formula": "SrPd12Si6", "space_group": "R-3m", "property": "Bader charges", "method": {"name": "r²SCAN, with Bader's analysis of the density", "program": "our DFT code", "known_error": "In our tests on over 100 crystals, our DFT code's and VASP's mean charges of an element differed by 0.01 e in the median, and by about 0.3 e at most, in perchlorates, where our DFT code's match a calculation with all the electrons."}, "notes": ["Sites are numbered by element in the order of the structure's list, and are given only where an element's atoms differ by 0.05 e or more.", "A Bader charge is not an oxidation state: in a salt it's usually smaller, and in an alloy it also counts how the atoms share the space.", "Our own script averages the atoms' charges, and gives any maximum of the density on a bond between two like atoms of a non-metal or metalloid to those atoms.", "Electrons between the atoms, as in an electride, count as an atom's unless the density has a maximum there."], "values": {"mean_charges_e": {"Sr": 1.51, "Pd": -0.53, "Si": 0.81}, "charges_of_unlike_sites_e": {"Pd1": -0.65, "Pd2": -0.41}, "mean_basin_volumes_Å3": {"Sr": 20.2, "Pd": 18.1, "Si": 11.5}}, "structure": {"cell": {"a": 11.237, "c": 8.409}, "sites": [["Sr", "3a", 0, 0, 0], ["Pd", "18g", 0.3731, 0, 0.5], ["Pd", "18h", 0.0897, 0.9103, 0.3544], ["Si", "18h", 0.1447, 0.8553, 0.6093]], "relaxed_in": "r²SCAN", "starting_structure": "a calculated one from the Alexandria database"}, "ground_state": {"method": "r²SCAN", "program": "our DFT code", "energy_above_hull_meV_per_atom": 31, "magnetic_order": "none"}, "run_times": {"this_property": ["Our DFT code, r²SCAN single point with Bader charges (19 atoms, 7×7×7 k-mesh): 23 s on 16 vCPUs (Intel Xeon)."]}}